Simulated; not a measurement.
{"title": "On LaF₃(0001), SiI₄ hands one I to one La atom, and leaves with one of the surface's halogen atoms", "sort": "barrier of a ligand exchange", "process": "A model of a step in thermal atomic layer etching. Materials and reagents are varied systematically, so this pair needn't be a known or workable etch.", "equation": "F* + SiI₄ → I* + SiFI₃", "notation": "A star marks what is bound to the surface. Each gas is the one written molecule, though some would condense or form dimers, as those of Al and Ga do strongly.", "surface": "LaF₃(0001). The reacting atom is one of the top La atoms, chosen for its low coordination. It starts with 9 F as neighbours, of which no F is terminal. Only paths that hand the ligand to that atom were searched.", "series": [{"series": "On fluorides and fluorinated surfaces, SiI₄ hands one I to a metal atom, and leaves with one of the surface's halogen atoms", "what_changes": "the surface", "here": "LaF₃(0001)"}, {"series": "On LaF₃(0001), a reagent hands one I to one La atom, and leaves with one of the surface's halogen atoms", "what_changes": "the reagent", "here": "SiI₄"}, {"series": "On LaF₃(0001), SiL₄ hands one L to one La atom, and leaves with one of the surface's halogen atoms", "what_changes": "the ligand L", "here": "I"}], "method": {"slab": "The slab was cut from the crystal, at r²SCAN+rVV10's lattice, as a stoichiometric and nonpolar one whose ending the learned potential PET-MAD chose. Both its sides were relaxed in r²SCAN+rVV10 before its lowest atoms were held. For this record DFT relaxed all but the 24 held atoms of the slab's 108 (La₂₇F₈₁), in a periodic cell of 12.39 by 12.39 Å at 60° (1.33 nm²) that is 30 Å high.", "dft": "Plane-wave PAW DFT, with a cutoff of 570 eV (around which the plane waves fade out), the Γ point alone, Gaussian smearing of 0.02 eV and a dipole correction. Each gas is one molecule in a box, at the same cutoff. Structures were converged on r²SCAN+rVV10's own forces, to 0.03 eV/Å unless a doubt says otherwise, by our optimiser, in which a learned potential only chooses the next point. Each energy is then a single point with a search for lower electronic states, magnetic ones included. The values in HSE06-D3(BJ), rev-vdW-DF2, RPBE and ωB97M-V are such single points on r²SCAN+rVV10's structures, and not those methods' own minima or saddles. RPBE has no dispersion term, so can put a state that dispersion binds, as it does a large adsorbed molecule, far too high.", "search": "Paths were searched with the potential PET-MAD (PET-MAD-S 1.6, learned from r²SCAN without spin), with D3(BJ) added. From 64 choices of reacting atoms it relaxed 192 poses with the bonds half made, tried to climb from 26 of them to saddles, and drove the bonds from 20 other starts, and found 28 paths, repeats included. The choices were of these sorts: Si goes to a bridging F of the same La atom; Si goes to a bridging F that isn't bonded to that La atom. 7 of the lowest paths were then tried in DFT. The record gives one that runs downhill from the gas if there is one, and otherwise the lowest, preferring those without side reactions. Each saddle has a negative curvature in DFT, and was followed down on both sides. A lower path, or another reaction altogether, may exist. Any barrier between the gas and the path's start wasn't searched for in DFT. Where a path's products lie above its saddle, it was ranked mostly by their energy in the potential. The potential also searched for deeper bound states, from about 30 starts in which the ligand had already passed. In r²SCAN+rVV10, none had a rise to the products over 0.1 eV above the path's largest.", "zero_point_terms": "They are harmonic, from the vibrations of 9 atoms at and around the reacting bonds, with all the others held.", "warnings": "The optimiser's points go through the program's interface for dynamics, which can warn of a trajectory's energy whenever the search jumps to an unrelated structure. A real change of electronic state at a given structure shows against its single point, and is then listed as a doubt."}, "known_errors": ["This sort missed our check against the temperatures at which chlorosilanes begin to exchange Cl for F on fluoride powders, which tests only an order. Over 14 cases, the path's highest point over the free reagent in r²SCAN+rVV10 put 16 of 22 like pairs (73%) in the measured order, where the mark was 75% and chance gives 50%. No other reagent or sort of surface was tested. Si(CH₃)₄, which doesn't react, lay above SiCl₄ on 5 of the 5 fluorides that have both values, where the mark was 5 of 6. No single step's measured barrier was found.", "A search with twice the effort and another seed led DFT to a highest saddle or a product over 0.1 eV lower in 8 of 28 repeated cases (by up to 1.19 eV), and to another sort of outcome in 3. On bare oxides alone, it found a lower one in 4 of 7. A finer k-mesh changed 14 cases' energies by 0.003 eV on average (0.4% of their mean size), and by at most 0.01.", "Molecules and crystals passed our check of the changes between like cases, against measured or tabulated enthalpies, which include the vibrations that these energies lack. r²SCAN+rVV10's mean errors, with their shares of the enthalpies' mean size, were 0.17 eV (5%) for 19 sublimations of halides, 0.10 eV (9%) for 13 gaseous dimers and adducts, 0.31 eV (33%) for 9 gas reactions that each exchange two to four F for Cl (half of it from InF₃ alone) and 0.33 eV (35%) for 4 reactions that form gaseous acetylacetonates. In the first two groups its values mostly lie above the enthalpies. On r²SCAN+rVV10's structures the four shares were 4, 8, 50 and 52% in HSE06-D3(BJ); 11, 10, 39 and 46% in rev-vdW-DF2; 43, 42, 41 and 53% in RPBE; 4, 5, 35 and 24% in ωB97M-V.", "Energies are electronic ones, extrapolated to no smearing, with no zero-point, thermal or entropy terms and no spin–orbit coupling. They hold for this slab and coverage, and the slab's size wasn't varied for this case."], "doubts": ["Some of these results are doubtful; see the notes after them."], "reacting_bonds": {"site_and_mechanism": "Si goes to a bridging F that isn't bonded to that La atom", "bonds_to_form": ["I111–La27", "Si109–F97"], "bonds_to_break": ["Si109–I111"], "bonds_free_to_break_or_stay": ["F97–La5", "F97–La22"]}, "outcome": "Two saddles were found on the path. The step's largest rise is from the path's end to the products apart.", "values": [{"quantity": "barrier", "definition": "The energy of saddle 1 less that of the adsorbed complex. It's the path's largest rise from a minimum to a later saddle. The path itself starts 0.11 eV above the latter, and no barrier between those two was calculated. Each method takes its own largest such value, among the sound states that it calculated, so in rev-vdW-DF2 and RPBE it's from the adsorbed complex to saddle 2.", "eV": {"r²SCAN+rVV10": 0.53, "HSE06-D3(BJ)": 0.51, "rev-vdW-DF2": 0.53, "RPBE": 0.88, "ωB97M-V": 0.43}, "agreement": "The slab's 4 methods with dispersion span 0.10 eV, or 19% of r²SCAN+rVV10's value.", "zero_point_term_to_add_eV": {"r²SCAN+rVV10": -0.01}}, {"quantity": "saddle's energy from the gas", "definition": "The energy of saddle 1 less that of the reactants apart. It's negative where the saddle lies below the gas's level. Each method takes its own largest such value, among the sound states that it calculated, so in rev-vdW-DF2 and RPBE it's from the reactants apart to saddle 2.", "eV": {"r²SCAN+rVV10": -0.25, "HSE06-D3(BJ)": -0.57, "rev-vdW-DF2": -0.09, "RPBE": 1.26, "ωB97M-V": -0.41}, "agreement": "The slab's 4 methods with dispersion agree on the sign, and span 0.48 eV, or 192% of r²SCAN+rVV10's value. RPBE, without dispersion, has the opposite sign to r²SCAN+rVV10.", "zero_point_term_to_add_eV": {"r²SCAN+rVV10": 0.0}}, {"quantity": "reverse barrier", "definition": "The energy of saddle 1 less that of the path's end. It's the largest such rise on the way back from the path's end. Each method takes its own largest such value, among the sound states that it calculated, so in rev-vdW-DF2 and RPBE it's from the path's end to saddle 2.", "eV": {"r²SCAN+rVV10": 1.32, "HSE06-D3(BJ)": 1.32, "rev-vdW-DF2": 1.14, "RPBE": 1.22, "ωB97M-V": 1.3}, "agreement": "The slab's 4 methods with dispersion span 0.18 eV, or 14% of r²SCAN+rVV10's value.", "zero_point_term_to_add_eV": {"r²SCAN+rVV10": -0.04}}, {"quantity": "largest rise", "definition": "Each method's own largest rise from one state to a later one, between the reactants and the products, among the states that it calculated. In r²SCAN+rVV10 it's from the path's end to the products apart.", "eV": {"r²SCAN+rVV10": 0.85, "HSE06-D3(BJ)": 1.09, "rev-vdW-DF2": 0.67, "RPBE": 1.26, "ωB97M-V": 0.91}, "agreement": "The slab's 4 methods with dispersion span 0.42 eV, or 49% of r²SCAN+rVV10's value.", "zero_point_term_to_add_eV": {"r²SCAN+rVV10": -0.01}}, {"quantity": "adsorption energy", "definition": "The energy of the adsorbed complex less that of the reactants apart. It's negative where the gas binds, before it reacts. Only places near the reacting sites were searched.", "eV": {"r²SCAN+rVV10": -0.78, "HSE06-D3(BJ)": -1.09, "rev-vdW-DF2": -0.61, "RPBE": 0.38, "ωB97M-V": -0.84}, "agreement": "The slab's 4 methods with dispersion agree on the sign, and span 0.48 eV, or 62% of r²SCAN+rVV10's value. RPBE, without dispersion, has the opposite sign to r²SCAN+rVV10.", "zero_point_term_to_add_eV": {"r²SCAN+rVV10": 0.01}}, {"quantity": "reaction energy", "definition": "The energy of the products apart less that of the reactants apart. It's negative where the step releases energy. The surface after was relaxed from this path's end, and may not be in its lowest form.", "eV": {"r²SCAN+rVV10": -0.72, "HSE06-D3(BJ)": -0.8, "rev-vdW-DF2": -0.55, "RPBE": -0.31, "ωB97M-V": -0.8}, "agreement": "The slab's 4 methods with dispersion agree on the sign, and span 0.25 eV, or 35% of r²SCAN+rVV10's value. RPBE, without dispersion, has the same sign as r²SCAN+rVV10.", "zero_point_term_to_add_eV": {"r²SCAN+rVV10": 0.02}}, {"quantity": "reaction energy before anything leaves", "definition": "The energy of the path's end less that of the reactants apart.", "eV": {"r²SCAN+rVV10": -1.57, "HSE06-D3(BJ)": -1.89, "rev-vdW-DF2": -1.22, "RPBE": 0.04, "ωB97M-V": -1.71}, "agreement": "The slab's 4 methods with dispersion agree on the sign, and span 0.67 eV, or 43% of r²SCAN+rVV10's value. RPBE, without dispersion, has the opposite sign to r²SCAN+rVV10.", "zero_point_term_to_add_eV": {"r²SCAN+rVV10": 0.03}}, {"quantity": "desorption energy of what leaves", "definition": "The energy of the products apart less that of the path's end. It includes the surface's relaxation afterwards, and no barrier to it was searched for.", "eV": {"r²SCAN+rVV10": 0.85, "HSE06-D3(BJ)": 1.09, "rev-vdW-DF2": 0.67, "RPBE": -0.34, "ωB97M-V": 0.91}, "agreement": "The slab's 4 methods with dispersion agree on the sign, and span 0.42 eV, or 49% of r²SCAN+rVV10's value. RPBE, without dispersion, has the opposite sign to r²SCAN+rVV10.", "zero_point_term_to_add_eV": {"r²SCAN+rVV10": -0.01}}], "rate_constants": {"about": "log₁₀ of rates in s⁻¹ over one saddle at one site, by harmonic transition-state theory. Each takes its method's energies, and r²SCAN+rVV10's quantum vibrations of the atoms that the zero-point terms cover, with those under 50 cm⁻¹ raised to that. The spread is that of the methods with dispersion. It isn't the whole error, since tunnelling, other paths, anharmonic motion and the other atoms' entropy are left out. None is given where a barrier is too low for the theory, or from a molecule that the method binds by under 3kT. They haven't been checked against measurements, and aren't rates of growth or etching.", "tables": [{"of": "From the gas over saddle 1. It's for a free site and an ideal gas at 1 Torr, and holds while adsorbed molecules mostly desorb again. None is given where they would mostly fill the site. In RPBE another of the path's rises is larger, so there the step can be slower than this.", "rates": [{"celsius": 150, "log10_per_second": {"r²SCAN+rVV10": 2.1, "HSE06-D3(BJ)": null, "rev-vdW-DF2": 0.5, "RPBE": -14.6, "ωB97M-V": 4.1}}, {"celsius": 250, "log10_per_second": {"r²SCAN+rVV10": 1.8, "HSE06-D3(BJ)": null, "rev-vdW-DF2": 0.4, "RPBE": -11.8, "ωB97M-V": 3.3}}, {"celsius": 350, "log10_per_second": {"r²SCAN+rVV10": 1.5, "HSE06-D3(BJ)": 4.1, "rev-vdW-DF2": 0.4, "RPBE": -9.9, "ωB97M-V": 2.8}, "spread_in_decades": 3.7}]}, {"of": "From the adsorbed complex over saddle 1. The molecule can desorb instead, so this doesn't rank gases by how readily they react. Another stretch of the step rises by more than this barrier, so the whole step can be slower.", "rates": [{"celsius": 150, "log10_per_second": {"r²SCAN+rVV10": 6.3, "HSE06-D3(BJ)": 6.5, "rev-vdW-DF2": 6.6, "RPBE": null, "ωB97M-V": 7.5}, "spread_in_decades": 1.2}, {"celsius": 250, "log10_per_second": {"r²SCAN+rVV10": 7.5, "HSE06-D3(BJ)": 7.6, "rev-vdW-DF2": 7.7, "RPBE": null, "ωB97M-V": 8.4}, "spread_in_decades": 0.9}, {"celsius": 350, "log10_per_second": {"r²SCAN+rVV10": 8.3, "HSE06-D3(BJ)": 8.4, "rev-vdW-DF2": 8.5, "RPBE": null, "ωB97M-V": 9.1}, "spread_in_decades": 0.8}]}, {"of": "Backwards from the path's end over saddle 1. The molecule can desorb instead, so this doesn't rank gases by how readily they react.", "rates": [{"celsius": 150, "log10_per_second": {"r²SCAN+rVV10": -3.1, "HSE06-D3(BJ)": -3.1, "rev-vdW-DF2": -0.6, "RPBE": null, "ωB97M-V": -2.8}, "spread_in_decades": 2.5}, {"celsius": 250, "log10_per_second": {"r²SCAN+rVV10": -0.1, "HSE06-D3(BJ)": -0.1, "rev-vdW-DF2": 1.9, "RPBE": null, "ωB97M-V": 0.1}, "spread_in_decades": 2.0}, {"celsius": 350, "log10_per_second": {"r²SCAN+rVV10": 1.9, "HSE06-D3(BJ)": 1.9, "rev-vdW-DF2": 3.6, "RPBE": null, "ωB97M-V": 2.1}, "spread_in_decades": 1.7}]}]}, "states": {"about": "All of these are r²SCAN+rVV10's, unless a key names another method. An atom's number is its place in the cell, and a bonded neighbour is any atom within about 1.3 times the sum of the covalent radii, which at a saddle can be a mere contact. Energies count from the surface before the step, with any arriving gas far away. An imaginary wavenumber is from DFT's curvature along a direction that the optimiser's model gave, so its size is a lower limit. A slab's gap and edges are those of the whole thin slab at its k-points, surface states and underside included, so they aren't the material's own. Where a molecule has no bound empty level, its LUMO is a state of its box. The dipole is the whole cell's, and is positive where its positive end is on top.", "in_order": [{"state": "the surface before the step", "is": "a minimum", "lengths_Å": {"F97–La5": 2.43, "F97–La22": 2.37}, "bonded_neighbours_Å": {"La5": "9 F at 2.37 to 2.97", "La22": "9 F at 2.37 to 2.97", "La27": "9 F at 2.37 to 2.97", "F97": "La22 2.37, La5 2.43"}, "bader_charges_e": {"La5": 2.39, "La22": 2.39, "La27": 2.39, "F97": -0.79}, "gap_eV": {"r²SCAN+rVV10": 6.93, "HSE06-D3(BJ)": 9.03}, "band_edges_from_the_vacuum_eV": {"r²SCAN+rVV10": {"highest_filled": -8.97, "lowest_empty": -2.04}, "HSE06-D3(BJ)": {"highest_filled": -10.04, "lowest_empty": -1.01}}, "dipole_e_Å": 0.01}, {"state": "the arriving gas", "is": "a molecule of SiI₄", "lengths_Å": {"Si109–I111": 2.44}, "bonded_neighbours_Å": {"Si109": "I113 2.44, I110 2.44, I111 2.44, I112 2.44", "I111": "Si109 2.44"}, "bader_charges_e": {"Si109": 2.04, "I111": -0.51}, "homo_lumo_gap_eV": {"r²SCAN+rVV10": 3.63, "HSE06-D3(BJ)": 4.26}}, {"state": "the adsorbed complex", "is": "a minimum off the path, the lowest that was found with the gas whole, which may lie at another site", "energy_eV": -0.78, "lengths_Å": {"Si109–I111": 2.45, "I113–La19": 3.68, "I111–La27": 3.7}, "bonded_neighbours_Å": {"La19": "9 F at 2.39 to 2.93, I113 3.68", "La27": "9 F at 2.39 to 2.92, I111 3.70", "Si109": "I112 2.43, I110 2.44, I113 2.45, I111 2.45", "I111": "Si109 2.45, La27 3.70", "I113": "Si109 2.45, La19 3.68"}, "bader_charges_e": {"La19": 2.38, "La27": 2.38, "Si109": 2.01, "I111": -0.47, "I113": -0.47, "sum over the atoms from the gas": 0.09}, "gap_eV": {"r²SCAN+rVV10": 3.59, "HSE06-D3(BJ)": 4.25}, "dipole_e_Å": 0.14, "other_bonds_since_the_reactants": "La19–I113 formed"}, {"state": "the path's start", "is": "a minimum", "energy_eV": -0.67, "lengths_Å": {"I111–La27": 5.8, "Si109–F97": 3.84, "Si109–I111": 2.45, "F97–La5": 2.41, "F97–La22": 2.37}, "other_bonds_since_the_reactants": "La3–I112, La5–I113 and La22–I111 formed"}, {"state": "saddle 1", "is": "a saddle", "energy_eV": -0.25, "lengths_Å": {"I111–La27": 5.18, "Si109–F97": 2.27, "Si109–I111": 2.49, "F97–La5": 2.59, "F97–La22": 2.54}, "angles_deg": {"Si109–I111–La27": 89, "I111–Si109–F97": 78, "La5–F97–Si109": 129, "La22–F97–Si109": 127}, "imaginary_wavenumber_per_cm": 136, "bonded_neighbours_Å": {"La5": "9 F at 2.38 to 2.75, I113 3.63", "La22": "9 F at 2.41 to 2.67, I111 3.49", "La27": "9 F at 2.34 to 2.81", "F97": "Si109 2.27, La22 2.54, La5 2.59", "Si109": "F97 2.27, I113 2.47, I112 2.48, I111 2.49, I110 2.51", "I111": "Si109 2.49, La22 3.49"}, "bader_charges_e": {"La5": 2.38, "La22": 2.37, "La27": 2.39, "F97": -0.83, "Si109": 1.95, "I111": -0.43}, "gap_eV": {"r²SCAN+rVV10": 2.76, "HSE06-D3(BJ)": 3.42}, "dipole_e_Å": -0.13, "other_bonds_since_the_reactants": "La3–I112, La5–F93, La5–I113, La7–F91 and La14–F96 formed"}, {"state": "intermediate 1", "is": "a minimum", "energy_eV": -0.43, "lengths_Å": {"I111–La27": 5.19, "Si109–F97": 1.76, "Si109–I111": 2.56, "F97–La5": 2.81, "F97–La22": 2.8}, "other_bonds_since_the_reactants": "La3–I112, La5–F93, La5–I113, La7–F91, La14–F96, La16–F92 and La22–I111 formed, and La3–F91 and La24–F83 parted"}, {"state": "saddle 2", "is": "a saddle", "energy_eV": -0.34, "lengths_Å": {"I111–La27": 3.75, "Si109–F97": 1.69, "Si109–I111": 2.73, "F97–La5": 2.83, "F97–La22": 2.94}, "angles_deg": {"Si109–I111–La27": 117, "I111–Si109–F97": 78, "La5–F97–Si109": 128, "La22–F97–Si109": 132}, "imaginary_wavenumber_per_cm": 12, "bonded_neighbours_Å": {"La5": "9 F at 2.37 to 2.83, I113 3.73", "La22": "9 F at 2.38 to 2.94, I111 3.59", "La27": "9 F at 2.33 to 3.02, I111 3.75", "F97": "Si109 1.69, La5 2.83, La22 2.94", "Si109": "F97 1.69, I113 2.47, I110 2.51, I112 2.58, I111 2.73", "I111": "Si109 2.73, La22 3.59, La27 3.75"}, "bader_charges_e": {"La5": 2.38, "La22": 2.37, "La27": 2.37, "F97": -0.92, "Si109": 2.08, "I111": -0.51}, "gap_eV": {"r²SCAN+rVV10": 2.69, "HSE06-D3(BJ)": 3.34}, "dipole_e_Å": -0.26, "other_bonds_since_the_reactants": "La3–I112, La5–F93, La5–I113, La7–F91 and La14–F96 formed, and La3–F91 and La24–F83 parted"}, {"state": "the path's end", "is": "a minimum", "energy_eV": -1.57, "lengths_Å": {"I111–La27": 3.49, "Si109–F97": 1.6, "Si109–I111": 6.12, "F97–La5": 5.2, "F97–La22": 5.63}, "bonded_neighbours_Å": {"La5": "8 F at 2.35 to 2.79, I111 3.50", "La22": "8 F at 2.41 to 2.90, I111 3.31", "La27": "8 F at 2.38 to 2.65, I111 3.49", "F97": "Si109 1.60, La3 2.88", "Si109": "F97 1.60, I110 2.41, I113 2.43, I112 2.43", "I111": "La22 3.31, La27 3.49, La5 3.50"}, "bader_charges_e": {"La5": 2.36, "La22": 2.34, "La27": 2.36, "F97": -0.88, "Si109": 2.46, "I111": -0.69}, "gap_eV": {"r²SCAN+rVV10": 3.68, "HSE06-D3(BJ)": 4.34}, "dipole_e_Å": 0.13, "other_bonds_since_the_reactants": "La3–F97, La5–I111, La7–I113, La19–I112 and La22–I111 formed"}, {"state": "the surface after the step", "is": "a minimum", "lengths_Å": {"I111–La27": 3.45}, "bonded_neighbours_Å": {"La5": "8 F at 2.37 to 2.83, I111 3.47", "La22": "8 F at 2.41 to 2.85, I111 3.30", "La27": "8 F at 2.40 to 2.67, I111 3.45", "I111": "La22 3.30, La27 3.45, La5 3.47"}, "bader_charges_e": {"La5": 2.36, "La22": 2.34, "La27": 2.36, "I111": -0.67}, "gap_eV": {"r²SCAN+rVV10": 4.7, "HSE06-D3(BJ)": 6.27}, "band_edges_from_the_vacuum_eV": {"r²SCAN+rVV10": {"highest_filled": -7.14, "lowest_empty": -2.44}, "HSE06-D3(BJ)": {"highest_filled": -7.57, "lowest_empty": -1.3}}, "dipole_e_Å": -0.23, "other_bonds_since_the_reactants": "La5–I111 and La22–I111 formed"}, {"state": "the leaving gas", "is": "a molecule of SiI₃F", "lengths_Å": {"Si109–F97": 1.58}, "bonded_neighbours_Å": {"F97": "Si109 1.58", "Si109": "F97 1.58, I110 2.42, I113 2.42, I112 2.42"}, "bader_charges_e": {"F97": -0.87, "Si109": 2.5}, "homo_lumo_gap_eV": {"r²SCAN+rVV10": 4.15, "HSE06-D3(BJ)": 4.78}}]}, "structures": {"about": "Positions in Å of the reacting groups and the atoms that hold them, with the vacuum along +z. The minima and saddles are r²SCAN+rVV10's. The slab is periodic in its plane, so two bonded atoms may be printed a cell apart.", "the path's start": "La3 4.07 9.44 14.47; La5 2.18 5.96 14.47; La7 -0.07 9.64 14.47; La19 8.38 2.40 14.48; La22 6.14 6.06 14.47; La27 4.07 2.27 14.47; F97 4.20 5.33 15.64; Si109 4.14 7.18 19.01; I110 4.14 7.19 21.45; I111 6.21 6.07 18.30; I112 4.05 9.52 18.29; I113 2.15 5.92 18.31", "saddle 1": "La3 4.04 9.62 14.49; La5 2.03 5.95 14.55; La7 0.01 9.56 14.52; La19 8.41 2.45 14.47; La22 6.04 6.08 14.48; La27 4.11 2.15 14.48; F97 4.10 6.10 16.10; Si109 4.19 6.35 18.35; I110 4.36 6.30 20.85; I111 6.41 5.33 17.86; I112 4.00 8.80 18.04; I113 2.01 5.21 18.10", "saddle 2": "La3 4.05 9.59 14.54; La5 1.92 5.97 14.53; La7 0.00 9.58 14.51; La19 8.41 2.39 14.46; La22 6.11 6.04 14.45; La27 4.08 2.23 14.54; F97 3.96 6.59 16.39; Si109 3.90 6.49 18.08; I110 4.81 6.39 20.42; I111 5.31 4.24 17.46; I112 3.85 9.07 18.07; I113 1.57 5.69 18.23", "the path's end": "La3 4.09 9.39 14.56; La5 2.09 6.01 14.46; La7 -0.10 9.65 14.46; La19 8.30 2.33 14.48; La22 6.31 6.08 14.47; La27 4.03 2.34 14.51; F97 3.57 10.11 17.29; Si109 2.47 10.51 18.38; I110 3.48 10.05 20.53; I111 4.36 4.89 16.86; I112 1.93 12.87 18.16; I113 0.47 9.18 18.06"}, "notes_on_the_results": {"doubts": ["By intermediate 1, La16–F92 formed too. The equation doesn't show that, and the energies include it."]}, "run_times": ["search for a molecule's low forms with the learned potential OrbMol-v2, 2 runs (5 atoms): 11 to 13 s each on 8 vCPUs (AMD EPYC).", "search for the step's paths with the learned potential PET-MAD and D3(BJ) (113 atoms): 5,757 s on 16 vCPUs (AMD EPYC).", "r²SCAN+rVV10 relaxation, with the learned potential PET-MAD choosing the steps, 9 runs (108 to 113 atoms): 36 to 128 s each on 16 vCPUs (AMD EPYC, AMD EPYC 9755, Intel Xeon).", "r²SCAN+rVV10 single point, with a search for lower electronic states, 14 runs (108 to 113 atoms): 63 to 171 s each on 16 vCPUs (AMD EPYC, AMD EPYC 9755, Intel Xeon, Intel Xeon 6975P-C).", "r²SCAN+rVV10 relaxation of a molecule in the DFT code, with the learned potential PET-MAD choosing the steps, 3 runs (5 atoms): 17 to 28 s each on 8 vCPUs (AMD EPYC, AMD EPYC 9755).", "r²SCAN+rVV10 single point of a molecule in the DFT code, with a search for lower electronic states, 5 runs (5 atoms): 21 to 43 s each on 8 vCPUs (AMD EPYC, AMD EPYC 9755).", "r²SCAN+rVV10 search for saddles and their ends in the DFT code, with the learned potential PET-MAD choosing the steps (113 atoms): 2,837 s on 16 vCPUs (AMD EPYC).", "rev-vdW-DF2 single point of a molecule in the DFT code, with a search for lower electronic states, 4 runs (5 atoms): 13 to 25 s each on 8 vCPUs (AMD EPYC).", "RPBE single point of a molecule in the DFT code, with a search for lower electronic states, 4 runs (5 atoms): 8 to 13 s each on 8 vCPUs (AMD EPYC).", "HSE06-D3(BJ) single point of a molecule in the DFT code, with a search for lower electronic states, 3 runs (5 atoms): 11 to 17 s each on one H200.", "ωB97M-V single point of a molecule in the DFT code, with a search for lower electronic states, 3 runs (5 atoms): 13 to 20 s each on one H200.", "HSE06-D3(BJ) single point of a molecule in the DFT code, with a search for lower electronic states (5 atoms): 26 s on 8 vCPUs (AMD EPYC).", "ωB97M-V single point of a molecule in the DFT code, with a search for lower electronic states (5 atoms): 80 s on 8 vCPUs (AMD EPYC).", "rev-vdW-DF2 single point, with a search for lower electronic states, 2 runs (108 atoms): 46 to 53 s each on 16 vCPUs (AMD EPYC).", "RPBE single point, with a search for lower electronic states, 2 runs (108 atoms): 44 to 49 s each on 16 vCPUs (AMD EPYC).", "HSE06-D3(BJ) single point, with a search for lower electronic states (108 atoms): 15 s on one H100.", "ωB97M-V single point, with a search for lower electronic states (108 atoms): 36 s on one H200.", "rev-vdW-DF2 single points on 5 structures in the DFT code, with a search for lower electronic states (113 atoms): 519 s on 16 vCPUs (AMD EPYC 9755).", "RPBE single points on 5 structures in the DFT code, with a search for lower electronic states (113 atoms): 207 s on 16 vCPUs (AMD EPYC).", "HSE06-D3(BJ) single points on 5 structures in the DFT code, with a search for lower electronic states (113 atoms): 84 s on one H100.", "ωB97M-V single points on 5 structures in the DFT code, with a search for lower electronic states (113 atoms): 204 s on one H100.", "r²SCAN+rVV10 force constants by finite differences in the DFT code, 6 runs (108 to 113 atoms): 225 to 1,201 s each on 16 vCPUs (AMD EPYC, AMD EPYC 9755, Intel Xeon, Intel Xeon 6975P-C, Intel Xeon Platinum 8488C).", "r²SCAN+rVV10 force constants by finite differences in the DFT code, 2 runs (5 atoms): 80 to 96 s each on 8 vCPUs (AMD EPYC).", "search for bound states with the learned potential PET-MAD and D3(BJ) (113 atoms): 254 s on 16 vCPUs (AMD EPYC).", "search for low forms with the learned potential PET-MAD and D3(BJ) (108 atoms): 1,310 s on 16 vCPUs (AMD EPYC).", "HSE06-D3(BJ) single point, with a search for lower electronic states (108 atoms): 634 s on 16 vCPUs (Intel Xeon).", "ωB97M-V single point, with a search for lower electronic states (108 atoms): 2,226 s on 16 vCPUs (Intel Xeon).", "r²SCAN+rVV10 relaxation of a molecule in the DFT code, with the learned potential OrbMol-v2 choosing the steps, 2 runs (5 atoms): 15 to 18 s each on 16 vCPUs (AMD EPYC)."]}